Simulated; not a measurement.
{"formula": "RbGaZrCl6", "space_group": "P-31c", "property": "electric field gradients and quadrupole couplings", "method": {"name": "r²SCAN+rVV10", "program": "dft", "known_error": "In our tests on 74 crystals, 83 quadrupole couplings of various elements lay typically 10% from the measured ones, and within 25% four times in five, though small ones can be far off."}, "notes": ["The gradients are for atoms at rest. Vzz is the tensor's principal value of largest size. A coupling is the size of eQVzz/h, for the isotope's tabulated quadrupole moment Q (Stone, IAEA, INDC(NDS)-0833, 2021).", "The remaining notes are on the crystal's structure and ground state.", "The gap of a halide in r²SCAN+rVV10 is typically 25 to 35% too narrow, by our tests."], "structure": {"cell": {"a": 7.272, "c": 12.571}, "sites": [["Rb", "2b", 0, 0, 0], ["Ga", "2c", "1/3", "2/3", 0.25], ["Zr", "2d", "2/3", "1/3", 0.25], ["Cl", "12i", 0.0472, 0.3962, 0.6366]], "relaxed_in": "r²SCAN+rVV10", "starting_structure": "a calculated one from the Alexandria database"}, "values": {"sites": {"Rb": {"Vzz_1e21_V_per_m2": 0.86, "asymmetry": 0.0, "isotope": "87Rb", "quadrupole_coupling_size_MHz": 2.79, "highest_NQR_line_MHz": 1.4}, "Ga": {"Vzz_1e21_V_per_m2": 0.97, "asymmetry": 0.0, "isotope": "69Ga", "quadrupole_coupling_size_MHz": 4.0, "highest_NQR_line_MHz": 2.0}, "Zr": {"Vzz_1e21_V_per_m2": 0.143, "asymmetry": 0.0, "isotope": "91Zr", "quadrupole_coupling_size_MHz": 0.608, "highest_NQR_line_MHz": 0.182}, "Cl": {"Vzz_1e21_V_per_m2": 4.86, "asymmetry": 0.74, "Vzz_axis": "towards a neighbouring Zr", "isotope": "35Cl", "quadrupole_coupling_size_MHz": 9.6, "highest_NQR_line_MHz": 5.22}}}, "ground_state": {"method": "r²SCAN+rVV10", "program": "dft", "energy_above_hull_meV_per_atom": 72, "magnetic_order": "none"}, "notes_on_the_results": {"notes": ["By Löwdin's projections, Cl's p orbital along the axis of Vzz holds 1.76 electrons, and the two across it 1.85 each on average. These counts move charge from anions to cations, so they compare only between sites with like neighbours, and to about 0.03 electron. In our tests an imbalance of under 0.2 electron followed the gradient poorly."]}, "run_times": {"this_property": ["r²SCAN+rVV10 single point with electric field gradients (18 atoms, 75 k-points): 11 s on 16 vCPUs (Intel Xeon).", "r²SCAN+rVV10 single point (18 atoms, 75 k-points): 12 s on 16 vCPUs (Intel Xeon).", "Together these used 6.1 vCPU-minutes."]}}